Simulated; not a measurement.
{"formula": "AgBrCl", "space_group": "Cm", "property": "relaxed structure and formation energy", "method": {"name": "r²SCAN+rVV10", "program": "dft", "known_error": "On layered crystals in our tests, it missed measured formation enthalpies by 0.08 eV per atom and volumes by 1.9% on average. Its competing phases and elements may have used any of our builds. Put on one zero, their energies agreed within 0.13 meV per atom in nine of ten, but about one magnetic run in fifty ended in another state."}, "notes": ["A learned potential took the relaxation's first steps, and DFT finished it. No distortion of lower symmetry was looked for, except any that an order of spins or orbitals brings, so the crystal may be unstable against one.", "The hull is built from a list of measured and predicted phases of these elements, in the same method. Most of those were relaxed by a learned potential and then loosely by DFT, which in a few left the potential's cell as it was.", "In our tests the cohesive energies of 22 transition metals missed by 0.4 eV per atom on average, and a compound carries its elements' errors in proportion.", "The formation energy is relative to fcc Ag, solid Br₂ and Cl₂ molecules.", "Our list of phases has no other structure of this formula, so none was compared.", "Without a U, r²SCAN+rVV10 can turn an insulating oxide or halide with moments into a metal.", "r²SCAN+rVV10 can give a metal moments that are too large, or that the real one lacks, and can choose the wrong order."], "caution": "Some of these results are doubtful; see the notes after them.", "values": {"formation_energy_eV_per_atom": -0.432, "energy_above_hull_meV_per_atom": 31, "cohesive_energy_eV_per_atom": 2.42, "band_gap_eV": 0.0, "states_at_fermi_level_per_eV_per_atom": 0.23, "unenhanced_sommerfeld_coefficient_mJ_per_K2_per_mol_of_atoms": 0.53, "density_g_per_cm3": 4.84, "volume_Å3_per_atom": 25.51, "magnetic_order": "antiferromagnetic", "kind_of_order_is_decided_in_this_method": true, "net_moment_μB_per_formula_unit": 0.0, "dimensions_of_bonding": 2, "is_polar": true, "nearest_neighbours_Å": {"Ag–Cl": 2.48, "Ag–Br": 2.59}, "neighbours": {"Ag": "3 Cl (2 at 2.48 and 1 at 3.07 Å) and 3 Br (2 at 2.59 and 1 at 3.14 Å) [AgCl₃Br₃ octahedron, uneven bonds, angles 87 to 95°]", "Br": "3 Ag (2 at 2.59 and 1 at 3.14 Å, the nearest two 90° apart)", "Cl": "3 Ag (2 at 2.48 and 1 at 3.07 Å, the nearest two 95° apart)"}, "shortest_distances_of_other_pairs_Å": {"Ag–Ag": 3.67}, "lowest_mixture_of_other_formulas": [{"formula": "Ag3Cl4", "space_group": "P-1", "share_of_atoms": 0.389, "formation_energy_eV_per_atom": -0.66, "structure_is_by_analogy": true}, {"formula": "Ag3Br2Cl2", "space_group": "P-1", "share_of_atoms": 0.389, "formation_energy_eV_per_atom": -0.531, "structure_is_from": "OQMD"}, {"formula": "Br2", "share_of_atoms": 0.222}], "energy_above_that_mixture_meV_per_atom": 31}, "structure": {"cell": {"a": 7.233, "b": 3.67, "c": 6.795, "beta": 121.96}, "sites": [["Ag", "2a", 0, 0, 0], ["Br", "2a", 0.512, 0, 0.2752], ["Cl", "2a", 0.502, 0, 0.7546]], "relaxed_in": "r²SCAN+rVV10", "before_relaxation": {"source": "a calculated one from the Open Quantum Materials Database", "space_group": "Cm", "cell": {"a": 7.863, "b": 3.71, "c": 6.782, "beta": 117.59}, "sites": [["Ag", "2a", 0, 0, 0], ["Br", "2a", 0.492, 0, 0.2653], ["Cl", "2a", 0.5081, 0, 0.7582]]}}, "notes_on_the_results": {"notes": ["The states at the Fermi level are averaged over about 0.1 eV. Its bands overlap so little that this average may be what gives it most of them, so they and the Sommerfeld coefficient are only rough.", "Through its 3 Br and 3 Cl, Ag shares edges with 6 Ag.", "The strongest bonds, judged by their lengths, form layers, and the shortest contact between those is Br–Cl at 3.30 Å.", "Any gap is under 0.05 eV, as the valence and conduction bands touch or nearly do. They are at most 0.03 eV apart."]}, "run_times": {"relaxation_and_ground_state": ["The learned potential PET-MAD, first guess at the structure, which DFT may not use (3 atoms): 17 s on 4 vCPUs (AMD EPYC).", "r²SCAN+rVV10 single point, 12 runs: from 7 s (3 atoms, 240 k-points, light settings) to 26 s (6 atoms, 120 k-points, spin-polarised, light settings) on 4 vCPUs (Intel Xeon), summing to 3.0 min.", "r²SCAN+rVV10 single point, 3 runs (6 atoms, spin-polarised, light settings): from 4 s to 10 s (both of those: 128 k-points) on 16 vCPUs, summing to 21 s.", "r²SCAN+rVV10 relaxation, 6 runs: from 11 s (3 atoms, 500 k-points, spin-polarised, 8 steps) to 48 s (3 atoms, 500 k-points, spin-polarised, 9 steps) on 16 vCPUs, summing to 2.5 min.", "r²SCAN+rVV10 single point with band energies, 3 runs (6 atoms, 1,500 k-points, spin-polarised): from 48 s (bands at 355 k-points) to 52 s (bands at 58 k-points) on 16 vCPUs (Intel Xeon), summing to 2.5 min.", "Together these used 98 vCPU-minutes."]}}